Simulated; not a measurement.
{"formula": "SrPd4O8", "space_group": "R-3m", "property": "effective masses", "method": {"name": "r²SCAN without spin–orbit coupling or phonons, as the bare bands' conductivity masses, averaged over each edge's carriers at 300 K", "program": "The DFT code and BoltzTraP2 26.3.1"}, "notes": ["A carrier's mass is the harmonic mean over directions.", "The distance to the next band is the least at one k-point, among the states within 0.1 eV of the edge.", "The masses are averaged over magnetic domains.", "The moments are held in their order, which a real crystal may have lost at 300 K. Another order, even of nearly the same energy, can halve or double a heavy mass.", "Values are capped at 50 mₑ. A heavier mass is only rough, and the interpolation's noise can make it far too light.", "The remaining notes are on the crystal's structure and ground state.", "r²SCAN can choose the wrong magnetic order, or give one to a crystal that really has none."], "caution": "Some of these results are doubtful; see the notes after them.", "structure": {"cell": {"a": 6.192, "c": 17.914}, "sites": [["Sr", "3a", 0, 0, 0], ["Pd", "3b", 0, 0, 0.5], ["Pd", "9d", 0.5, 0, 0.5], ["O", "6c", 0, 0, 0.2213], ["O", "18h", 0.1535, 0.8465, 0.108]], "relaxed_in": "r²SCAN", "starting_structure": "a calculated one from the Alexandria database"}, "values": {"electron_mass_mₑ": 5.4, "electron_masses_by_direction_mₑ": {"in the ab plane": 4.0, "along c": 17}, "electron_density_of_states_mass_mₑ": 13, "effective_density_of_conduction_states_at_300_K_per_cm3": 1.2e+21, "distance_to_the_next_conduction_band_of_its_spin_eV": 0.0, "hole_mass_mₑ": 4.0, "hole_masses_by_direction_mₑ": {"in the ab plane": 2.7, "along c": "over 50"}, "hole_density_of_states_mass_mₑ": 6.5, "effective_density_of_valence_states_at_300_K_per_cm3": 4.1e+20, "distance_to_the_next_valence_band_of_its_spin_eV": 0.08}, "ground_state": {"method": "r²SCAN", "program": "dft", "energy_above_hull_meV_per_atom": 70, "magnetic_order": "antiferromagnetic"}, "notes_on_the_results": {"notes": ["Holes: 2.71 mₑ in the ab plane and 57 along c, with a harmonic mean of 3.97. Their density-of-states mass, with all bands and valleys, is 6.47 mₑ. At the edge's own wavevector, the next band of its spin lies 0.16 eV lower. Among the states within 0.1 eV of the edge, that vertical distance falls to about 0.08 eV.", "The gap of these bands, 0.27 eV, is well under HSE06's, 1.52, but HSE06 can overstate the gaps of such compounds, so either may be the nearer.", "The real crystal may be a metal, without these band edges.", "The magnetic cell is twice as large as the crystal's primitive cell. That folds the bands, so the next band can be the same one, brought from another wavevector.", "The remaining notes are on the crystal's structure and ground state.", "Without a U, the gap in r²SCAN of a compound with moments on an open d shell can be several times too narrow."], "on_the_method": {"known_error": "We have no test on magnets or on bands as narrow as its electrons' and holes', whose masses depend strongly on the functional, and whose real carriers often hop as small polarons."}}, "run_times": {"this_property": ["r²SCAN single point with band energies, 7 runs (26 atoms, 108 k-points, spin-polarised): from 28 s (bands at 1 k-point) to 1.7 min (bands at 277 k-points) on 16 vCPUs (AMD EPYC), summing to 8.3 min.", "BoltzTraP2, band interpolation and Boltzmann transport (26 atoms, 14 bands, 724 irreducible k-points): 39 s on 4 vCPUs (AMD EPYC).", "Together these used 2.3 vCPU-hours."]}}